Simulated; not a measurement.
{"formula": "Ba2Mg17", "space_group": "R-3m", "property": "electron–phonon coupling and superconductivity", "method": {"name": "Harmonic phonons and their coupling to the electrons by linear response in r²SCAN, without spin–orbit coupling, and then the isotropic Eliashberg equations, with an assumed μ* of 0.13, the conventional value (arXiv:cond-mat/9604124), which we take at the phonons' root mean square energy", "program": "dft", "known_error": "In our tests on 39 superconductors it gave 0.3 to 5.5 times the measured transition temperature, and typically 1.3 times, on 20 its λ was typically 1.5 times the value inferred from experiment, and a few metals that hardly superconduct, or don't, got transitions of up to 12 K."}, "notes": ["The mesh of phonons stands for a supercell 13 Å wide. The electrons' smearing of 0.4 eV, with which the phonons were calculated, can hide a weak charge-density wave. For the sums over the Fermi surface, the phonons and their coupling were interpolated onto a much denser mesh.", "A transition temperature of zero means that none was found down to 0.1 K.", "Our own script gets the gap at 0 K, which is Δ and not 2Δ, from the isotropic transition by Mitrović's fit, the coherence length from that gap, and the penetration depth from λ and the plasma energy, as means over directions for a crystal without defects."], "caution": "Some of these results are doubtful; see the notes after them.", "values": {"electron_phonon_coupling_lambda": 0.36, "lambda_by_the_element_that_moves": {"Ba": 0.05, "Mg": 0.3}, "three_lowest_branches_share_of_lambda_percent": 11, "most_strongly_coupled_share_of_the_zone_that_gives_half_of_lambda_percent": 48, "superconducting_temperature_K": 0.11, "superconducting_temperature_at_other_mu_star_K": {"0.10": 0.36, "0.16": 0}, "superconducting_temperature_anisotropic_K": 0.15, "superconducting_temperature_by_mcmillans_formula_K": 0.14, "superconducting_temperature_by_allen_and_dynes_formula_K": 0.14, "superconducting_gap_meV": 0.017, "london_penetration_depth_nm": 69, "coherence_length_nm": 3900, "sommerfeld_coefficient_with_phonon_enhancement_mJ_per_K2_per_mol_of_formula_units": 36, "states_of_both_spins_at_fermi_level_per_eV_per_atom": 0.59, "plasma_energy_eV": 3.3, "root_mean_square_fermi_speed_1e6_m_per_s": 0.44, "coupling_weighted_logarithmic_mean_phonon_energy_meV": 17, "coupling_weighted_root_mean_square_phonon_energy_meV": 20, "lambda_times_mean_square_phonon_energy_meV2": 140, "phonon_energy_below_which_half_of_lambda_lies_meV": 19, "highest_phonon_energy_meV": 37}, "structure": {"cell": {"a": 10.623, "c": 15.527}, "sites": [["Ba", "6c", 0, 0, 0.3388], ["Mg", "6c", 0, 0, 0.0976], ["Mg", "9d", 0.5, 0, 0.5], ["Mg", "18f", 0.2916, 0, 0], ["Mg", "18h", 0.1661, 0.8339, 0.1798]], "relaxed_in": "r²SCAN", "starting_structure": "a calculated one from the Materials Project"}, "ground_state": {"method": "r²SCAN", "program": "dft", "energy_above_hull_meV_per_atom": 0, "magnetic_order": "none"}, "notes_on_the_results": {"notes": ["The density of states is averaged over much less than 0.1 eV, and a mean over that range differs from it.", "The anisotropic transition temperature is from equations that let the gap vary over the Fermi surface, and follow the density of states away from the Fermi level. At a quarter of that temperature, the middle 90% of the states at the Fermi level have gaps of 0.020 to 0.024 meV, a spread of 17% of their mean. With a transition under 1 K, that spread is unsure, and isn't among the values.", "With an eighth of the points on the mesh for the Fermi surface, λ comes out 1% lower, and the transition within 0.1 K. The density of states on the mesh for the Fermi surface is 5% above the converged one, so λ is probably about as much too high. The figure that is given for the states at the Fermi level is the converged one, and not the mesh's. The phonons' own mesh wasn't refined. At q = (0, 0, 1.5) and q = (0.5, 0, 0.5) in the reciprocal axes of the cell that is given, where a distortion would double the primitive cell, the phonons are merely interpolated, so an instability there could be missed."]}, "run_times": {"this_property": ["r²SCAN single point (19 atoms, 3×3×3 k-mesh): 12 s on 4 vCPUs (Intel Xeon).", "r²SCAN single point (19 atoms, 6×6×6 k-mesh): 14 s on 16 vCPUs (Intel Xeon).", "r²SCAN relaxation (19 atoms, 108 k-points, 2 steps): 14 s on 16 vCPUs (Intel Xeon).", "r²SCAN DFPT electron–phonon coupling with its ground state, Boltzmann resistivity and Eliashberg equations (19 atoms, 32 k-points, 4-point q-mesh, 864-point fine k- and q-mesh): 77 min on 60 vCPUs (Intel Xeon).", "Together these used 77 vCPU-hours."]}}